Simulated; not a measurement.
{"property": "capture of carriers at a defect's level", "host": "Hf₀.₅Zr₀.₅O₂ in hafnia's polar orthorhombic form, with Hf and Zr in alternate (001) planes", "formula": "HfZrO4", "space_group": "Pc", "defect": "N on a site of O", "symbol": "N_O", "level": "(0/-1)", "method": "Every value is calculated by DFT, and not measured, in our plane-wave PAW DFT code. Each is under its method's name: the screened hybrid HSE06; DD-r²SCAN, which is r²SCAN with a share of 1/ε∞ = 0.205 of unscreened exact exchange; the middle-range hybrid HISS; or plain r²SCAN, whose gap is too narrow. The cell has 144 sites, on r²SCAN's lattice, with one mean-value k-point and smooth cutoffs centred on 510 eV (HSE06 and HISS) and 540 eV (DD-r²SCAN and r²SCAN). Each charge's start came from a search of many sites, shapes and spins in r²SCAN and HSE06, on an earlier build. HSE06 relaxed those starts. To find two states that a downhill path joins, one charge's structure is then given the other charge and relaxed. Each method relaxed both states at those spins, and followed each along the line through the minima, with closed shells kept unpolarised. Lower electronic states were searched for at both minima's structures, and not at the other points. The points take a looser SCF tolerance than the default, which moved a test's energy by under 0.2 meV. Where the carrier leaves its orbital on the defect, the difference of the two curves is extended as a straight line. Levels have Kumagai and Oba's correction (Phys. Rev. B 89, 195205), and count from that method's own band edges. The ions beyond the cell are added, as a second vibration that a point charge displaces, to the relaxation energies, Huang–Rhys factors, light, barriers and cross-sections. Cross-sections follow Alkauskas, Yan and Van de Walle (Phys. Rev. B 90, 075202), on each method's anharmonic curves. All take HSE06's electron–phonon coupling with the bands within 26 meV of the edge, uncorrected for the cell's charge, and a point charge's Sommerfeld factor at HSE06's harmonic mean mass. That analysis is by our own code. There is no spin–orbit coupling, dispersion term, vibrational entropy or narrowing of the gap by vibrations.", "lab_check": {"result": "This kind missed most of the marks that were set before it was compared with measurements. Only its levels passed. The figures are HSE06's, mostly for Si, Ge and GaN, and no gate oxide or silicon nitride was checked.", "levels": "Passed in HSE06 and DD-r²SCAN, and missed in the other two. 55 of 57 were found, and missed by 0.13 eV on average (10% of the gap), and by up to 0.67. DD-r²SCAN's missed by 0.13, HISS's by 0.18 and r²SCAN's by 0.28. Differences within a host missed by 0.14 eV, which is 90% of their mean size, though those over 0.2 eV had the right sign in 93% of pairs. The only three in oxides (Ga₂O₃ and ZnO) were all about 0.4 eV too shallow (34 to 71% of their depth). HSE06's gaps of GaN and AlN are 8% too narrow, and the other hybrids' 5 to 16% too wide. Oxides' gaps may be further off.", "relaxation_energies": "Missed. 20 were too large by 0.17 eV on average (53% of the measured mean), as an offset and not a factor, and the other hybrids' were larger still. In GaN about 0.07 eV of that comes from how the measured ones are defined. Changes within a host were good to 28%, and those over 0.1 eV had the right sign in 96% of pairs. Ten phonon energies were 37% too low, largely as they leave out the ions beyond the cell.", "light": "Missed. All 16 energies were too low, by 0.45 eV on average (17%; DD-r²SCAN's missed by 12% and HISS's by 11%) and by up to 1.3 in ZnO, though changes over 0.2 eV within a host all had the right sign. Ten widths in GaN were within 11% on average, but their order was unreliable.", "cross_sections": "Missed badly. 30 of 44 got a value. The 16 that release under three times their relaxation energy were off by a median factor of 10, and by up to 10⁵. The other 14 were off by a median factor of about 6,000, and by up to 10¹⁰ or more, nearly all too low, as were all 7 at attractive centres.", "barriers": "Missed. The cross-sections' own had a value for only 11, which missed by 0.02 eV on average, or as much as their size. Of the 16 classical barriers on the curves, 8 were under 0.1 eV, and the rest were 0.12 to 2.3 eV. So a high barrier or a small cross-section here doesn't show that the real capture is slow."}, "known_error": "A random sample, of 69 levels of 25 defects, was repeated in HSE06 in a cell about twice as large, at one k-point. In gaps over 2 eV the levels moved by 0.3% of the gap on average, the relaxation energies by 1.5% of their mean and the barriers by 5% of theirs. In narrower gaps those were 1.3%, 7% and 27%, the last mostly in a few cases. Cross-sections typically moved under twofold, but at worst by over 10⁵ (in Ge). By the later, fuller set of those repeats, about one in nine distances between the minima, and one in seven Huang–Rhys factors, moved by 10% or more. Searching 26 crossings in all coordinates changed their barriers by about 20% of their mean, and lowered 5 by over 0.1 eV. In a small cell, VASP's HSE06 repeated 172 sums of the two relaxation energies to 0.3% of their mean in the wider gaps, and to 0.5% in the narrower. In one more it ended in another electronic state, and was 55% higher. A barrier that rests on an extended curve is rough. Searching 61 defects again, with three times the random moves, found a lower state at 7 of their 183 stable charges (4%).", "definitions": "Q is the mass-weighted distance along the straight line from the higher charge's minimum (x = 0) to the lower's (x = 1). A charge's relaxation energy is its energy at the other's structure above its own minimum. Its phonon energy is from the cell's curvature along Q about that minimum, and its Huang–Rhys factor counts the phonons in its relaxation. A barrier on the curves is the least classical energy at which the two states meet, with the carrier at its band's edge. Tunnelling or a crossing off the line can make a real activation energy far lower, and a repulsive centre's field adds to it. Marcus's is (released − λ)²/4λ, for the mean relaxation energy λ, where the two are within twofold. A capture is inverted if it releases more than the final charge's relaxation energy. Light's energies are vertical ones, between the level and that band's edge. They're given where they lie in the gap and both charges keep the carrier on the defect, and don't show that it glows. A width is at half height, for a Gaussian. It takes one vibration along the line for all those in the cell, and so is narrower than they would give wherever soft and stiff ones both take part. A cross-section is for direct capture by many phonons alone, into one final structure, and is the coefficient over √(3kT/m), with the density-of-states mass. It leaves out capture through excited or hydrogen-like states, other vibrations, Auger capture and light, so a real one can be far larger. The carrier is taken to be in its band, though many oxides trap holes by themselves. A host's atom between the sites, with an empty site beside it, has sometimes just swung aside by about 1 Å, with its bonds whole. A small v is a vacancy.", "notes_with_values_in_HSE06_unless_they_name_another_method": ["In this host HSE06 traps a hole with no defect, about 0.35 eV from its band's edge. So a defect binds one only by as much as its level is deeper than that."], "band_gap_eV": {"HSE06": 5.62, "DD-r²SCAN": 6.33, "HISS": 6.49, "r²SCAN": 4.47}, "level_above_valence_band_eV": {"HSE06": 2.27, "DD-r²SCAN": 2.73, "HISS": 2.97, "r²SCAN": 1.54}, "distance_between_the_minima_u½Å": {"HSE06": 2.8, "DD-r²SCAN": 2.84, "HISS": 2.87, "r²SCAN": 2.69}, "longest_move_of_an_atom_Å": {"HSE06": 0.13, "DD-r²SCAN": 0.13, "HISS": 0.14, "r²SCAN": 0.12}, "part_of_each_relaxation_energy_from_ions_beyond_the_cell_eV": 0.29, "states": [{"charge": 0, "net_spin_μB": 1, "structure_in_HSE06": "One N lies on a 3-fold site of O, with 2 Hf at 2.11 to 2.18 Å, 1 Zr at 2.20 Å and 2 O at 2.58 to 2.67 Å.", "relaxation_energy_eV": {"HSE06": 1.22, "DD-r²SCAN": 1.27, "HISS": 1.35, "r²SCAN": 1.09}, "phonon_energy_meV": {"HSE06": 31, "DD-r²SCAN": 32, "HISS": 32, "r²SCAN": 31}, "Huang_Rhys_factor": {"HSE06": 33.0, "DD-r²SCAN": 35.0, "HISS": 36.0, "r²SCAN": 30.0}}, {"charge": -1, "net_spin_μB": 0, "structure_in_HSE06": "One N lies on a 3-fold site of O, with 2 Hf at 2.01 to 2.08 Å, 1 Zr at 2.04 Å and 1 O at 2.60 Å.", "relaxation_energy_eV": {"HSE06": 1.23, "DD-r²SCAN": 1.26, "HISS": 1.32, "r²SCAN": 1.14}, "phonon_energy_meV": {"HSE06": 33, "DD-r²SCAN": 33, "HISS": 34, "r²SCAN": 33}, "Huang_Rhys_factor": {"HSE06": 32.0, "DD-r²SCAN": 33.0, "HISS": 34.0, "r²SCAN": 30.0}}], "electron_capture": {"reaction": "N_O(0) + e⁻ → N_O(-1)", "centre": "neutral", "energy_released_eV": {"HSE06": 3.35, "DD-r²SCAN": 3.6, "HISS": 3.53, "r²SCAN": 2.92}, "Marcus's_barrier_eV": {"HSE06": 0.93, "DD-r²SCAN": 1.08, "HISS": 0.9, "r²SCAN": 0.74}, "emitted_light_eV": {"HSE06": 2.12, "DD-r²SCAN": 2.34, "HISS": 2.21, "r²SCAN": 1.79}, "its_width_at_0_K_eV": {"HSE06": 0.54, "DD-r²SCAN": 0.54, "HISS": 0.55, "r²SCAN": 0.52}, "absorbed_light_that_frees_the_carrier_eV": {"HSE06": 4.57, "DD-r²SCAN": 4.87, "HISS": 4.87, "r²SCAN": 4.02}, "direct_multiphonon_cross_section_at_300_K_cm²": {"HSE06": 1.3e-24, "DD-r²SCAN": "under 1e-24", "HISS": "under 1e-24", "r²SCAN": 2.2e-22}, "in_HSE06": {"coupling_eV_per_u½Å": 0.013, "coupling_taken_at": "N_O(-1)", "Sommerfeld_factor_at_300_K": 1.0, "coefficient_at_300_K_cm³_per_s": 1.1e-17, "cross_section_cm²": {"150 K": "under 1e-24", "450 K": 4e-23}}}, "hole_capture": {"reaction": "N_O(-1) + h⁺ → N_O(0)", "centre": "attractive", "energy_released_eV": {"HSE06": 2.27, "DD-r²SCAN": 2.73, "HISS": 2.97, "r²SCAN": 1.54}, "barrier_rests_on_an_extended_curve_in": "HSE06, DD-r²SCAN and r²SCAN", "barrier_on_the_curves_eV": {"r²SCAN": 0.05}, "Marcus's_barrier_eV": {"HSE06": 0.22, "DD-r²SCAN": 0.42, "HISS": 0.5, "r²SCAN": 0.04}, "emitted_light_eV": {"HSE06": 1.05, "DD-r²SCAN": 1.46, "HISS": 1.62, "r²SCAN": 0.45}, "its_width_at_0_K_eV": {"HSE06": 0.54, "DD-r²SCAN": 0.55, "HISS": 0.57}, "absorbed_light_that_frees_the_carrier_eV": {"HSE06": 3.49, "DD-r²SCAN": 3.99, "HISS": 4.29, "r²SCAN": 2.68}, "doubts_on_the_cross_section": "An attractive centre often captures much faster through its hydrogen-like states. A value over 1.7e-14 cm² passes what s-wave scattering allows at 300 K, so it only shows that the capture is very fast.", "direct_multiphonon_cross_section_at_300_K_cm²": {"HSE06": 5e-16, "DD-r²SCAN": 4.3e-18, "HISS": 1.1e-18, "r²SCAN": 5.6e-14}, "its_range_among_the_hybrids_in_decades": 2.7, "in_HSE06": {"coupling_eV_per_u½Å": 0.031, "coupling_taken_at": "N_O(0)", "Sommerfeld_factor_at_300_K": 9.0, "coefficient_at_300_K_cm³_per_s": 3.7e-09, "cross_section_cm²": {"150 K": 2.7e-16, "450 K": 1.1e-15}, "its_activation_energy_near_300_K_eV": 0.04}}, "agreement_between_methods": {"the_level_lies": {"in the gap's lower half": "HSE06, DD-r²SCAN, HISS and r²SCAN"}, "the_lower_barrier_on_the_curves_is": {"the hole's": "HSE06, DD-r²SCAN, HISS and r²SCAN"}, "the_electron's_capture_is": {"inverted": "HSE06, DD-r²SCAN, HISS and r²SCAN"}, "the_hole's_capture_is": {"inverted": "HSE06, DD-r²SCAN, HISS and r²SCAN"}, "range_of_λ_among_the_hybrids_as_percent_of_its_mean": 9}, "atoms_in_HSE06": {"orbital_that_takes_the_carrier": "By Löwdin's projections at x = 0.5 and one k-point, which can make like atoms differ, it has 63% on N1 (mostly p) and 5% on Hf1 (mostly d), and 1% on the half of the atoms that is furthest from the defect.", "bonds_and_near_distances_that_change_most_Å_from_0_to_-1": ["Zr1–N1 2.196 → 2.045", "Zr1–O6 2.274 → 2.418", "Hf2–N1 2.181 → 2.076", "Hf1–O5 2.203 → 2.309", "Hf1–N1 2.105 → 2.015", "O4–Zr1 2.129 → 2.205"], "columns": "atom | place at x = 0, in Å from the defect's middle | move to x = 1, in Å | moments at x = 0 and 1, in μB | Bader charges likewise", "nearest_atoms": ["N1 | 0.00 0.00 0.00 | -0.04 -0.01 -0.04 | 0.72 0.00 | -1.29 -1.73", "Hf1 | 0.93 -1.73 0.75 | -0.05 0.11 -0.03 | 0.03 0.00 | 2.73 2.70", "Hf2 | -1.75 1.07 0.74 | 0.07 -0.06 -0.02 | 0.02 0.00 | 2.75 2.72", "O1 | -0.69 2.43 -0.54 | 0.00 0.03 0.01 | 0.01 0.00 | -1.39 -1.39", "O2 | -2.59 -0.63 0.00 | -0.09 -0.01 0.00 | 0.04 0.00 | -1.37 -1.38", "O3 | 2.65 -0.67 0.01 | 0.02 0.02 -0.01 | 0.02 0.00 | -1.37 -1.38", "O4 | -0.48 2.41 -3.10 | 0.00 -0.01 0.02 | 0.00 0.00 | -1.39 -1.40", "O5 | 2.18 -3.04 2.01 | 0.00 0.00 0.00 | 0.00 0.00 | -1.39 -1.39", "O6 | 2.18 2.05 -3.10 | 0.02 0.02 -0.01 | 0.00 0.00 | -1.39 -1.39"]}, "curves_in_HSE06": {"columns": "x | Q in u½Å | the cell's energy in eV above its own minimum, of N_O(0) | of N_O(-1). Brackets mark a point that the curve leaves out, as one charge's electrons are changing their state there or before it, and a dash one that wasn't obtained.", "points": ["-1.70 | -4.75 | 2.601 | 6.156", "-1.24 | -3.48 | 1.399 | 4.378", "-0.81 | -2.27 | 0.598 | 2.930", "-0.39 | -1.09 | 0.138 | 1.769", "0.00 | 0.00 | 0.000 | 0.942", "0.25 | 0.70 | 0.058 | 0.539", "0.50 | 1.40 | 0.232 | 0.244", "0.75 | 2.10 | 0.524 | 0.062", "1.00 | 2.80 | 0.933 | 0.000", "1.38 | 3.86 | 1.766 | 0.148", "1.75 | 4.92 | (2.769) | 0.612", "2.13 | 5.97 | – | 1.413", "2.51 | 7.03 | – | 2.616"]}, "host_crystal": {"primitive_cell_Å": ["0.0000 5.0511 0.0000", "-0.0077 0.0000 5.0781", "5.2654 0.0000 -0.0080"], "supercell_matrix": [[-2, 1, -1], [1, -2, -1], [-1, -2, 1]], "nearest_image_Å": 12.5, "means_over_directions_in_r²SCAN": {"optical_permittivity": 4.88, "static_permittivity": 23.6, "mean_longitudinal_optical_phonon_meV": 83}, "masses_of_one_band_and_valley_in_HSE06": {"electron": {"density_of_states": 1.8, "harmonic_mean": 1.8}, "hole": {"density_of_states": 2.5, "harmonic_mean": 1.7}}}, "notes_on_the_results": {"notes_with_values_in_HSE06_unless_they_name_another_method": ["N_O(0) is never the lowest charge (a negative U), by at least 0.01 eV: +1 and -1 are equal at 1.88 eV from the valence band's edge.", "This N_O(-1) lies 0.40 eV above the lowest that was found at that charge, and so is metastable. The level between the two charges' lowest states is at 1.87 eV from the valence band's edge."]}, "run_times": ["HSE06 relaxation and search for lower electronic states in our DFT code, 4 runs (144 atoms): 27 to 55 s each on one H100.", "HSE06 in our DFT code: both charges' relaxations, the points of both curves, and the searches for lower electronic states (144 atoms): 208 s on one H100.", "HSE06 relaxation of the perfect supercell, and band edges in the primitive cell, in our DFT code (144 atoms): 24 s on one H200.", "HSE06 electron–phonon couplings with the band edges in our DFT code (144 atoms): 149 s on one H100.", "DD-r²SCAN in our DFT code: both charges' relaxations, the points of both curves, and the searches for lower electronic states (144 atoms): 262 s on one H100.", "DD-r²SCAN relaxation of the perfect supercell, and band edges in the primitive cell, in our DFT code (144 atoms): 24 s on one H200.", "HISS in our DFT code: both charges' relaxations, the points of both curves, and the searches for lower electronic states (144 atoms): 273 s on one H100.", "HISS relaxation of the perfect supercell, and band edges in the primitive cell, in our DFT code (144 atoms): 34 s on one H200.", "r²SCAN in our DFT code: both charges' relaxations, the points of both curves, and the searches for lower electronic states (144 atoms): 912 s on 32 vCPUs (AMD EPYC 9755).", "r²SCAN relaxation of the perfect supercell, and band edges in the primitive cell, in our DFT code (144 atoms): 17 s on 32 vCPUs (AMD EPYC)."]}